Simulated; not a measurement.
{"formula": "Rb3Pb2Br2Cl5", "space_group": "I4/mmm", "property": "refractive index and optical absorption", "method": {"name": "r²SCAN with spin–orbit coupling, by independent particles, with the shift that would give HSE06's gap without the coupling, and without excitons, local fields or phonons", "program": "dft", "known_error": "In our tests it missed 15 measured gaps of compounds of Tl, Pb or Bi by 0.4 eV on average, mostly too low, and eight refractive indices were 4% too high."}, "notes": ["Each transition is smeared by 0.1 eV, which limits how well an onset is placed.", "If this is a halide perovskite, its gap with the coupling is far too narrow: in our tests by 0.5 eV with germanium, and in static cubic cells by 1.1 to 2.1 with tin and 1.5 with lead.", "The remaining notes are on the crystal's structure and ground state.", "Without spin–orbit coupling, the gap in r²SCAN+rVV10 of a halide of Tl or Pb is typically about 10% too narrow.", "With spin–orbit coupling a gap in r²SCAN+rVV10 is usually too narrow, so it needn't be nearer the real one than the gap without."], "caution": "Some of these results are doubtful; see the notes after them.", "values": {"refractive_index_at_long_wavelengths": 1.9, "electronic_permittivity": 3.61, "refractive_index_at_589_nm": 2.08, "refractive_index_at_589_nm_by_polarisation": {"across c": 2.1, "along c": 2.04}, "birefringence_at_long_wavelengths": 0.009, "birefringence_at_589_nm": 0.057, "abbe_number": null, "onset_of_direct_absorption_at_1_per_μm_eV": 2.02, "onset_above_band_gap_eV": 0.0, "onset_of_direct_absorption_at_10_per_μm_eV": 3.4, "direct_absorption_at_589_nm_per_μm": 2.7, "efficiency_of_an_ideal_solar_cell_0.5_μm_thick_by_direct_absorption_percent": 21.3}, "structure": {"cell": {"a": 5.586, "c": 28.112}, "sites": [["Rb", "2a", 0, 0, 0], ["Rb", "4e", 0, 0, 0.1757], ["Pb", "4e", 0, 0, 0.3991], ["Br", "4e", 0, 0, 0.2946], ["Cl", "2b", 0, 0, 0.5], ["Cl", "8g", 0, 0.5, 0.0946]], "relaxed_in": "r²SCAN+rVV10", "starting_structure": "a calculated one from the Alexandria database"}, "ground_state": {"method": "r²SCAN+rVV10", "program": "dft", "energy_above_hull_meV_per_atom": 65, "magnetic_order": "none"}, "notes_on_the_results": {"notes": ["Every transition is moved up by 0.33 eV, which without the coupling would make the least direct gap 3.05 eV, as in HSE06. The coupling narrows r²SCAN's least direct gap by 1.02 eV, to 1.70 eV, which the shift makes 2.02 eV. It narrows r²SCAN's band gap by 1.02 eV, and the same change turns the 3.05 eV in HSE06 into 2.02 eV.", "Some polarisation reaches 1 per μm at 2.02 eV, and at 2.19 eV all of them do, a spread of 0.16 eV. By axis, it is first reached at 2.02 eV across c and 2.19 eV along c.", "Up to 9 eV, the mean ε₂, smoothed by 0.1 eV, has peaks of 1.9 at 3.7 eV, 3.3 at 5.1 eV and 2.4 at 7.8 eV.", "Light of 589 nm lies above the direct gap, so the index there is the real part of a complex one, which we haven't tested and which can change fast with the wavelength. The mean index rises by 0.0129 from 656 to 486 nm, for an Abbe number of 83.6, which doesn't count, since the crystal absorbs at or near those wavelengths.", "Sunlight (AM1.5G) offers 14.0 mA/cm² above the band gap of 2.02 eV, of which a film 500 nm thick on a mirror, with no reflection at its front, absorbs 13.4. With only the radiative loss of a perfect absorber with that gap, a film's efficiency would be 21.3%.", "Without the coupling, by the same functional and shift, absorption would reach 1 per μm at 3.05 eV, which is at its band gap of 3.05 eV; the spread between polarisations would be 0.55 eV; the index at 589 nm would be 1.93; the Abbe number would be 11.9; a film's efficiency would be 4.0%."]}, "run_times": {"this_property": ["r²SCAN single point, 2 runs (12 atoms): 8 s (25 k-points) and 11 s (100 k-points) on 4 vCPUs (Intel Xeon).", "r²SCAN single point with band energies, 2 runs (12 atoms, 25 k-points): 11 s (bands at 7 k-points) and 17 s (bands at 29 k-points) on 4 vCPUs (Intel Xeon).", "HSE06 single point with band energies (12 atoms, 25 k-points, bands at 2 k-points): 15 s on 16 vCPUs (Intel Xeon).", "r²SCAN+SOC single point with band energies (12 atoms, 25 k-points, with a search for the band edges over many further k-points): 6 s on 16 vCPUs (AMD EPYC).", "r²SCAN+SOC single point with independent-particle optics (12 atoms, 49 k-points, 3,136-point k-mesh for the optics, 254 bands): 4.6 min on 16 vCPUs (AMD EPYC).", "r²SCAN single point with independent-particle optics (12 atoms, 49 k-points, 3,136-point k-mesh for the optics, 127 bands): 1.8 min on 16 vCPUs (Intel Xeon).", "r²SCAN single point with independent-particle optics (12 atoms, 49 k-points, 127 bands, k·p interpolation between the k-points): 1.8 min on 4 vCPUs (Intel Xeon).", "Together these used 2.0 vCPU-hours."]}}